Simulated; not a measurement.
{"series": "Core levels of the products of the adsorption of H2S on the close-packed faces of bare metals", "what_changes": "the metal", "about": "These values are gathered from the members' own records, and the series may have further members that aren't given here. A pair of members is compared in the methods that have both. The methods disagree on it if two put it in opposite orders, each by more than any stated margin, and it's otherwise too close to tell if one is within that margin. Signs are counted likewise. A percentage is null where the mean size is within the margin. Agreement between methods doesn't show that they're right.", "quantities": [{"quantity": "S 2p3/2 binding energy from the Fermi level, in eV", "methods_and_checks": ["Plane-wave PAW DFT in VASP 6.6.1, as the difference of total energies with and without a core hole, corrected on a surface for the hole's periodic images. Each functional takes the same structure, which r²SCAN+rVV10 in our DFT code relaxed, mostly from a learned potential's proposal. Each element's binding energies are tied to one measured line, so the functionals' agreement on their size shows little, and it's their changes between members that test them. The runs have a frozen core, and on our test molecules r²SCAN's 2p shifts of Al, Si, P and S were on average 6 to 7% larger than all-electron PySCF's, by up to 0.6 eV, and some metals' were off by as large a share or more. A small shift whose initial- and final-state parts nearly cancel can be off by a larger one. A member with unlike atoms of an element gives the sort that its note names. Unless the quantity names an element, that atom can be of another element from one member to the next, as the one that binds comes first. Outside metals each face has its own zero, its vacuum level, so a change of binding energy between faces includes that of their potentials, and spectra wouldn't show it as it stands. Members can differ in their site and coverage, and their own records have the known errors."], "members": [{"member": "bare Co(0001)", "note": "2p3/2 of S, bonded to 3 Co of the surface", "r²SCAN": 160.8, "RPBE": 160.99, "PBEsol": 161.12}, {"member": "bare Mo(110)", "note": "2p3/2 of S, bonded to 4 Mo of the surface", "r²SCAN": 161.61, "RPBE": 161.71, "PBEsol": 161.81}, {"member": "bare Ru(0001)", "note": "2p3/2 of S, bonded to 3 Ru of the surface", "r²SCAN": 161.43, "RPBE": 161.54, "PBEsol": 161.64}, {"member": "bare Rh(111)", "note": "2p3/2 of S, bonded to 3 Rh of the surface", "r²SCAN": 161.64, "RPBE": 161.75, "PBEsol": 161.85}, {"member": "bare Ta(110)", "note": "2p3/2 of S, bonded to 4 Ta of the surface", "r²SCAN": 161.45, "RPBE": 161.55, "PBEsol": 161.63}, {"member": "bare W(110)", "note": "2p3/2 of S, bonded to 4 W of the surface; its sort is unchecked against measurements", "r²SCAN": 161.85, "RPBE": 161.94, "PBEsol": 162.02}, {"member": "bare Ir(111)", "note": "2p3/2 of S, bonded to 3 Ir of the surface", "r²SCAN": 162.09, "RPBE": 162.17, "PBEsol": 162.26}], "agreement": {"margin": 0.1, "all methods": {"on_each_member's_sign": {"agree": 7, "disagree": 0}, "on_each_pair's_order": {"agree": 19, "disagree": 0, "too_close_to_tell": 2}}, "RPBE against r²SCAN": {"on_each_member's_sign": {"agree": 7, "disagree": 0}, "on_each_pair's_order": {"agree": 19, "disagree": 0, "too_close_to_tell": 2}, "mean_difference": 0.111, "mean_absolute_difference_as_percent_of_the_mean_size": 0.1, "mean_absolute_difference_in_changes_between_members_as_percent_of_their_mean_size": 7.8}, "PBEsol against r²SCAN": {"on_each_member's_sign": {"agree": 7, "disagree": 0}, "on_each_pair's_order": {"agree": 19, "disagree": 0, "too_close_to_tell": 2}, "mean_difference": 0.209, "mean_absolute_difference_as_percent_of_the_mean_size": 0.1, "mean_absolute_difference_in_changes_between_members_as_percent_of_their_mean_size": 11.4}}}, {"quantity": "shift from free H2S's S bonded to 2 H, in eV", "methods_and_checks": ["Plane-wave PAW DFT in VASP 6.6.1, as the difference of total energies with and without a core hole, corrected on a surface for the hole's periodic images. Each functional takes the same structure, which r²SCAN+rVV10 in our DFT code relaxed, mostly from a learned potential's proposal. Each element's binding energies are tied to one measured line, so the functionals' agreement on their size shows little, and it's their changes between members that test them. The runs have a frozen core, and on our test molecules r²SCAN's 2p shifts of Al, Si, P and S were on average 6 to 7% larger than all-electron PySCF's, by up to 0.6 eV, and some metals' were off by as large a share or more. A small shift whose initial- and final-state parts nearly cancel can be off by a larger one. A member with unlike atoms of an element gives the sort that its note names. Unless the quantity names an element, that atom can be of another element from one member to the next, as the one that binds comes first. Outside metals each face has its own zero, its vacuum level, so a change of binding energy between faces includes that of their potentials, and spectra wouldn't show it as it stands. Members can differ in their site and coverage, and their own records have the known errors."], "members": [{"member": "bare Co(0001)", "note": "2p3/2 of S, bonded to 3 Co of the surface; counted from free H2S's S bonded to 2 H", "r²SCAN": -4.38, "RPBE": -4.43, "PBEsol": -3.98}, {"member": "bare Mo(110)", "note": "2p3/2 of S, bonded to 4 Mo of the surface; counted from free H2S's S bonded to 2 H", "r²SCAN": -3.96, "RPBE": -4.05, "PBEsol": -3.65}, {"member": "bare Ru(0001)", "note": "2p3/2 of S, bonded to 3 Ru of the surface; counted from free H2S's S bonded to 2 H", "r²SCAN": -3.72, "RPBE": -3.8, "PBEsol": -3.39}, {"member": "bare Rh(111)", "note": "2p3/2 of S, bonded to 3 Rh of the surface; counted from free H2S's S bonded to 2 H", "r²SCAN": -3.43, "RPBE": -3.49, "PBEsol": -3.06}, {"member": "bare Ta(110)", "note": "2p3/2 of S, bonded to 4 Ta of the surface; counted from free H2S's S bonded to 2 H", "r²SCAN": -3.86, "RPBE": -3.99, "PBEsol": -3.69}, {"member": "bare W(110)", "note": "2p3/2 of S, bonded to 4 W of the surface; counted from free H2S's S bonded to 2 H; its sort is unchecked against measurements", "r²SCAN": -3.43, "RPBE": -3.58, "PBEsol": -3.26}, {"member": "bare Ir(111)", "note": "2p3/2 of S, bonded to 3 Ir of the surface; counted from free H2S's S bonded to 2 H", "r²SCAN": -2.55, "RPBE": -2.68, "PBEsol": -2.29}], "agreement": {"margin": 0.1, "all methods": {"on_each_member's_sign": {"agree": 7, "disagree": 0}, "on_each_pair's_order": {"agree": 19, "disagree": 0, "too_close_to_tell": 2}}, "RPBE against r²SCAN": {"on_each_member's_sign": {"agree": 7, "disagree": 0}, "on_each_pair's_order": {"agree": 19, "disagree": 0, "too_close_to_tell": 2}, "mean_difference": -0.0986, "mean_absolute_difference_as_percent_of_the_mean_size": 2.7, "mean_absolute_difference_in_changes_between_members_as_percent_of_their_mean_size": 7.0}, "PBEsol against r²SCAN": {"on_each_member's_sign": {"agree": 7, "disagree": 0}, "on_each_pair's_order": {"agree": 19, "disagree": 0, "too_close_to_tell": 2}, "mean_difference": 0.287, "mean_absolute_difference_as_percent_of_the_mean_size": 7.9, "mean_absolute_difference_in_changes_between_members_as_percent_of_their_mean_size": 16.6}}}, {"quantity": "shift from the substrate's own line, of a surface atom that the species has changed, in eV", "methods_and_checks": ["Plane-wave PAW DFT in VASP 6.6.1, as the difference of total energies with and without a core hole, corrected on a surface for the hole's periodic images. Each functional takes the same structure, which r²SCAN+rVV10 in our DFT code relaxed, mostly from a learned potential's proposal. Each element's binding energies are tied to one measured line, so the functionals' agreement on their size shows little, and it's their changes between members that test them. The runs have a frozen core, and on our test molecules r²SCAN's 2p shifts of Al, Si, P and S were on average 6 to 7% larger than all-electron PySCF's, by up to 0.6 eV, and some metals' were off by as large a share or more. A small shift whose initial- and final-state parts nearly cancel can be off by a larger one. A member with unlike atoms of an element gives the sort that its note names. Unless the quantity names an element, that atom can be of another element from one member to the next, as the one that binds comes first. Outside metals each face has its own zero, its vacuum level, so a change of binding energy between faces includes that of their potentials, and spectra wouldn't show it as it stands. Members can differ in their site and coverage, and their own records have the known errors."], "members": [{"member": "bare Co(0001)", "note": "2p3/2 of surface Co bonded to 9 Co, and to S of the species; its own record has a doubt", "r²SCAN": -0.02, "RPBE": -0.04, "PBEsol": -0.05}, {"member": "bare Mo(110)", "note": "3d5/2 of surface Mo bonded to 10 Mo, and to S of the species", "r²SCAN": -0.07, "RPBE": -0.1, "PBEsol": -0.11}, {"member": "bare Ru(0001)", "note": "3d5/2 of surface Ru bonded to 9 Ru, and to S of the species", "r²SCAN": -0.23, "RPBE": -0.23, "PBEsol": -0.23}, {"member": "bare Rh(111)", "note": "3d5/2 of surface Rh bonded to 9 Rh, and to S of the species", "r²SCAN": -0.07, "RPBE": -0.09, "PBEsol": -0.11}, {"member": "bare Ta(110)", "note": "4f7/2 of surface Ta bonded to 10 Ta, and to S of the species", "r²SCAN": 0.39, "RPBE": 0.36, "PBEsol": 0.36}, {"member": "bare W(110)", "note": "4f7/2 of surface W bonded to 10 W, and to S of the species; its sort is unchecked against measurements", "r²SCAN": -0.1, "RPBE": -0.12, "PBEsol": -0.12}, {"member": "bare Ir(111)", "note": "4f7/2 of surface Ir bonded to 9 Ir, and to S of the species", "r²SCAN": -0.19, "RPBE": -0.2, "PBEsol": -0.19}], "agreement": {"margin": 0.1, "all methods": {"on_each_member's_sign": {"agree": 3, "disagree": 0, "too_close_to_tell": 4}, "on_each_pair's_order": {"agree": 11, "disagree": 0, "too_close_to_tell": 10}}, "RPBE against r²SCAN": {"on_each_member's_sign": {"agree": 3, "disagree": 0, "too_close_to_tell": 4}, "on_each_pair's_order": {"agree": 12, "disagree": 0, "too_close_to_tell": 9}, "mean_difference": -0.0186, "mean_absolute_difference_as_percent_of_the_mean_size": 12.1, "mean_absolute_difference_in_changes_between_members_as_percent_of_their_mean_size": 5.8}, "PBEsol against r²SCAN": {"on_each_member's_sign": {"agree": 3, "disagree": 0, "too_close_to_tell": 4}, "on_each_pair's_order": {"agree": 11, "disagree": 0, "too_close_to_tell": 10}, "mean_difference": -0.0229, "mean_absolute_difference_as_percent_of_the_mean_size": 15.0, "mean_absolute_difference_in_changes_between_members_as_percent_of_their_mean_size": 9.4}}}]}